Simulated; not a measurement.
{"formula": "Mg2NiSn", "space_group": "P6_3/mmc", "property": "optical response and colour of a metal", "method": {"name": "r²SCAN", "program": "dft", "known_error": "In our tests on 21 metals, its reflectance near 633 nm missed the measured one by 4 percentage points in the median, but by 19 to 28 in copper, TiN and AuAl₂, and in an earlier test by 38 in VN."}, "notes": ["The spectrum is that of independent particles, without local fields or spin–orbit coupling. The free electrons' damping isn't calculated, but taken as 0.1 eV. The transitions between bands are smeared by 0.1 eV, and their lifetimes, which would smooth peaks and dips, are left out.", "A reflectance is a flat surface's at normal incidence, and the colour is that of its mirror reflection in daylight. They and ε are means over polarisations. The film is free-standing and has that mean ε, and the sunlight is AM1.5G. The sphere is far smaller than the wavelength, and a value for a range is a mean over photon energy. The dip is the lowest clear local minimum from 390 to 750 nm, and its place is only rough.", "The lowest plasmon is taken as the first energy at which ε₁ rises through zero with an ε₂ under 2, or under 5 if that zero is sharp. The strongest peak of energy loss can lie far higher. Over 8 eV ε₁ often grazes zero, so the plasmon can be many eV wide, and another zero could have counted. Its energy hasn't been tested against measurement."], "structure": {"cell": {"a": 4.455, "c": 8.44}, "sites": [["Mg", "4f", "1/3", "2/3", 0.5765], ["Ni", "2c", "1/3", "2/3", 0.25], ["Sn", "2b", 0, 0, 0.25]], "relaxed_in": "r²SCAN", "starting_structure": "a calculated one from the Alexandria database"}, "values": {"unscreened_plasma_energy_of_free_electrons_eV": 4.59, "least_unscreened_plasma_energy_over_polarisations_eV": 2.8, "polarisation_of_plasmon_and_onset": "across c", "lowest_plasmon_eV": 13.68, "interband_onset_eV": null, "reflectance_percent": {"450 nm": 62, "550 nm": 55, "633 nm": 57, "650 nm": 57}, "permittivity_at_633_nm": {"ε1": 1.7, "ε2": 26}, "dip_in_reflectance": {"wavelength_nm": 400, "reflectance_percent": 55}, "interband_ε2": {"0.5 eV": 13, "0.75 eV": 7.7, "1 eV": 11, "1.25 eV": 23, "1.5 eV": 26, "2 eV": 25, "3 eV": 15, "5 eV": 6.9}, "colour_CIELAB": {"L*": 79, "a*": 2, "b*": -5, "C*": 6}, "sunlight_absorbed_by_an_opaque_piece_percent": 43, "daylight_through_a_10_nm_film_percent": 19, "width_of_hyperbolic_range_eV": 0.2, "absorption_of_a_small_sphere_in_water_um2_per_um3": {"400 to 700 nm": 12, "700 to 1350 nm": 4.5}, "mean_interband_ε2_from_800_to_2500_nm": 16}, "ground_state": {"method": "r²SCAN", "program": "dft", "energy_above_hull_meV_per_atom": 31, "magnetic_order": "none"}, "notes_on_the_results": {"notes": ["The free electrons' plasma energy is 4.59 eV (5.3 across c and 2.8 along c). The plasmon is given for light polarised across c, where the crystal conducts best. That polarisation's ε₁ first rises through zero at 0.99 eV, but with an ε₂ of 15 that is too damped to count as a plasmon. The lowest zero that is sharp, or has little loss, is the plasmon at 13.68 eV.", "Up to 8 eV, the mean ε₂ of the transitions between bands has local peaks of 29 at 1.8 eV and 27 at 2.5 eV. For light polarised across c, the ε₂ of the transitions between bands is already over 1 at 0.3 eV, the lowest energy that is looked at, so no onset is given. A clear window, in which it stays under 1 just above the plasmon, is looked for only where the plasmon lies under 5 eV.", "At 633 nm, by axis, ε is −0.46 + 28i across c and 6.2 + 22i along c. Depending on the polarisation, it reflects 59% across c and 51% along c, a contrast of 8 points.", "The absorption of a small sphere of it in water has no strong, clear peak between 0.5 and 5 eV, but rises to 73 μm² per μm³ by 5 eV. The sphere's plasmon needs ε₁ near −3.5 and a small ε₂.", "From 0.63 eV to 0.83 eV the crystal is hyperbolic: ε₁ is negative for one polarisation and positive for another, and in both larger in size than ε₂. The loss matters least at 0.70 eV, where ε is −35 + 18i across c and 12 + 5.9i along c. Its lower end is set by the positive ε₁, and just beyond it ε is 6.2 + 6.6i along c. Its upper end is set by the negative ε₁, and just beyond it ε is −14 + 14i across c."]}, "run_times": {"this_property": ["r²SCAN single point with independent-particle optics (8 atoms, 500 k-points, 106 bands, k·p interpolation between the k-points): 58 s on 4 vCPUs (AMD EPYC)."]}}